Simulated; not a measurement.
{"formula": "RbSm2CuS4", "space_group": "Cmcm", "property": "band gap under pressure", "method": {"name": "r²SCAN, from cells of slightly less and more volume with the shape and atoms relaxed, at 0 K", "program": "our DFT code", "known_error": "In our tests of r²SCAN on nine mostly stiff crystals without moments, the gap's dE/d ln V was on average 1.0 eV from the measured one and its dE/dP 7 meV per GPa, though a soft crystal's error per GPa can be many times that; none of those tests used our PAW files with 4f in the core."}, "notes": ["With 4f held in the core, the band edges are those of the other electrons, and the real crystal may have a 4f level between them.", "The remaining notes are on the crystal's structure and ground state.", "Sm is calculated as trivalent, with its 4f electrons held in the core, so their moment and levels are left out. Its PAW file is pslibrary's, regenerated with an added f projector that was set by agreement with VASP.", "Sm's empty 4f level may really lie below the conduction band, and narrow the gap.", "r²SCAN puts Cu's and Ag's filled d levels too high, so such a compound's gap is typically 0.6 to 1.1 eV too narrow, and can close."], "values": {"gap_slope_with_pressure_meV_per_GPa": -41.7, "gap_slope_with_log_volume_eV": 2.31, "least_direct_gap_slope_with_log_volume_eV": 1.86, "hydrostatic_bulk_modulus_GPa": 55.3}, "structure": {"cell": {"a": 4.04, "b": 13.947, "c": 13.92}, "sites": [["Rb", "4c", 0, 0.1059, 0.25], ["Sm", "8f", 0, 0.3654, 0.0615], ["Cu", "4c", 0, 0.8346, 0.25], ["S", "4a", 0, 0, 0], ["S", "4c", 0, 0.4236, 0.25], ["S", "8f", 0, 0.2605, 0.6118]], "relaxed_in": "r²SCAN", "starting_structure": "a measured one from the Crystallography Open Database"}, "ground_state": {"method": "r²SCAN", "program": "our DFT code", "energy_above_hull_meV_per_atom": 0, "band_gap_eV": 1.12, "magnetic_order_without_4f_moments": "none"}, "notes_on_the_results": {"notes": ["With 2% less and more volume (steps of 0.02 in ln V), and the shape and atoms relaxed, the pressure changes by +1.16 and −1.05 GPa, which is a bulk modulus of 55.3 GPa. Each 1% of volume changes a by 0.30%, b by 0.38% and c by 0.32%.", "The r²SCAN gap changes by −46 meV when squeezed and by +47 meV when stretched, so dE/d ln V is 2.31 eV and dE/dP is −41.7 meV per GPa.", "The least direct gap changes by −36 meV when squeezed and by +38 meV when stretched, so its dE/d ln V is 1.86 eV and its dE/dP is −33.7 meV per GPa."]}, "run_times": {"this_property": ["Our DFT code, r²SCAN relaxation in a fixed cell, 6 runs (16 atoms, 96 k-points): from 14 s (2 steps) to 26 s (4 steps) on 16 vCPUs (AMD EPYC), summing to 2.1 min.", "Our DFT code, r²SCAN single point with band energies, 2 runs (16 atoms, 24 k-points, bands at 31 k-points): 27 to 28 s each on 4 vCPUs (AMD EPYC).", "Our DFT code, r²SCAN single point with band energies (16 atoms, 24 k-points, bands at 32 k-points): 9 s on 16 vCPUs (AMD EPYC).", "Together these used 39 vCPU-minutes."]}}